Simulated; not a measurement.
{"material": "amorphous B₃₂Ge₂₃Zr₂₃Si₂₂ oxide", "nominal_atomic_percent": {"B": 11.27, "Ge": 8.1, "O": 64.79, "Si": 7.75, "Zr": 8.1}, "how_its_cells_were_made": "The learned potential PET-MAD-S 1.6 cooled 6 melts of about 99 atoms (starting temperature 3400 to 4400 K) at 94 to 120 K/ps, with its pressure corrected to DFT's, to 45% of their starting temperature, and then to 300 K in a few ps. VASP, in r²SCAN+rVV10 without spin, then relaxed each glass's atoms and volume at 0 K. Springs kept the hot anions from pairing. So fast a quench leaves more disorder than a real glass has, and the composition may really crystallise or unmix.", "cell": "Number 1 of 6. One cell's values scatter about the glass's.", "atoms_in_the_cell": {"B": 12, "Ge": 8, "O": 66, "Si": 8, "Zr": 8}, "structure": {"method": "A learned potential's quench, last relaxed in r²SCAN+rVV10 by our DFT code.", "cubic_cell_side_angstrom": 10.988, "positions_angstrom": {"B": [[10.52, 7.67, 8.37], [5.1, 7.4, 0.91], [6.15, 8.5, 7.18], [4.69, 6.79, 3.55], [9.56, 5.57, 7.39], [1.05, 6.21, 2.94], [10.46, 10.81, 2.11], [9.06, 0.13, 4.28], [3.8, 3.63, 10.53], [3.63, 1.64, 6.72], [0.61, 7.0, 0.63], [4.84, 0.04, 8.14]], "Ge": [[6.34, 3.37, 9.94], [7.29, 3.98, 7.11], [10.27, 3.23, 0.55], [2.93, 10.47, 10.07], [10.09, 6.78, 4.78], [3.9, 9.13, 5.53], [2.39, 4.38, 4.53], [8.46, 0.71, 0.17]], "O": [[9.66, 1.87, 10.58], [1.74, 0.52, 9.34], [9.57, 1.07, 5.39], [10.78, 2.64, 2.08], [7.34, 5.28, 2.01], [3.42, 3.41, 3.54], [7.95, 0.79, 3.66], [8.13, 6.97, 0.13], [5.08, 6.53, 10.89], [10.01, 8.66, 9.12], [0.69, 10.64, 1.58], [3.99, 6.33, 8.44], [10.72, 6.09, 3.32], [3.53, 2.95, 9.37], [3.22, 4.93, 5.95], [3.08, 0.21, 0.66], [4.46, 10.47, 4.57], [6.97, 8.55, 6.11], [4.71, 7.22, 2.22], [7.4, 2.27, 6.87], [8.74, 0.29, 7.82], [4.29, 7.88, 4.33], [0.86, 6.32, 10.41], [7.11, 1.82, 9.48], [3.77, 0.46, 7.41], [6.7, 8.9, 3.43], [0.62, 7.86, 7.56], [5.19, 5.64, 3.92], [2.08, 5.93, 3.78], [2.48, 0.92, 3.13], [10.27, 0.28, 3.39], [9.38, 10.51, 1.28], [2.61, 2.48, 7.07], [10.83, 1.84, 7.54], [4.49, 2.03, 5.76], [7.56, 4.43, 10.45], [2.26, 9.25, 6.0], [5.52, 0.45, 2.45], [6.44, 8.16, 8.44], [10.71, 7.99, 0.74], [2.9, 9.38, 2.49], [5.31, 8.74, 0.62], [6.14, 2.67, 3.33], [10.0, 5.64, 6.1], [8.77, 3.74, 4.06], [1.74, 4.6, 8.55], [4.76, 8.78, 7.02], [6.73, 4.89, 5.81], [2.94, 4.59, 10.98], [10.98, 10.29, 6.73], [8.81, 9.83, 4.76], [2.83, 8.75, 9.91], [7.51, 1.75, 1.22], [5.05, 3.43, 0.12], [8.79, 4.49, 7.8], [0.88, 3.53, 4.78], [7.88, 10.34, 10.31], [4.61, 10.51, 9.39], [8.44, 7.21, 4.42], [1.37, 6.53, 1.66], [0.07, 8.2, 5.05], [5.88, 4.02, 8.31], [0.66, 3.53, 10.44], [9.84, 6.47, 8.36], [6.12, 0.14, 7.68], [9.66, 4.83, 0.75]], "Si": [[1.56, 4.91, 10.14], [7.36, 1.1, 7.99], [10.04, 0.59, 6.9], [7.7, 8.67, 4.66], [6.86, 1.36, 2.66], [8.12, 5.43, 0.62], [2.25, 10.77, 2.02], [0.74, 8.91, 6.34]], "Zr": [[4.65, 7.91, 9.44], [10.32, 2.61, 4.02], [6.9, 4.54, 3.79], [1.37, 2.3, 8.67], [4.2, 1.64, 3.83], [9.06, 8.67, 10.82], [3.7, 4.57, 7.76], [4.92, 9.39, 2.65]]}}, "density": {"method": "The volume that VASP's r²SCAN+rVV10 gave after the learned potential's quench.", "known_error": "It was 4% from the measured density (root mean square) in 45 oxide glasses and dense films.", "g_per_cm3": 3.41}, "thermal_conductivity": {"method": "Calculated by the harmonic theory of Allen and Feldman, in r²SCAN+rVV10 without spin, by our plane-wave PAW DFT code. That relaxed the cell's atoms again at its volume, to 0.003 eV/Å, and found its force constants by perturbation theory, at 500 eV and Γ. They were interpolated to 4×4×4 wavevectors, with the long-ranged forces of the Born charges. A mode's diffusivity sums its couplings to the others by the heat flux, and we gave that sum's delta function a Gaussian's standard deviation of 1.4 meV, which is four spacings of the lower half of the modes. The modes have Bose–Einstein statistics, and the structure is frozen at every temperature. Anharmonicity, the long free paths of sound waves, any electrons' heat and a film's interfaces are left out.", "known_error": "It usually reads low, and it failed its check on films. For about 55 bulk oxide glasses at room temperature, it gave a median 0.8 of the measured value, and 0.65 to 1.1 for eight in ten. About a quarter of those were measured as diffusivities, which we multiplied by our own heat capacities. For 19 oxide and nitride films the median was 0.8 too, but that range was 0.5 to 1.6, and it predicted the changes between one laboratory's films no better than assuming none. In–Zn and In–Ga–Zn oxides read 0.45 to 0.75, and no oxide of Hf or Zr could be checked. Other temperatures are nearly unchecked, and the cold values can be much lower still, as Si₃N₄'s was at 100 K.", "at_300_k_w_per_m_k": 0.601, "along_x_y_and_z_at_300_k_w_per_m_k": [0.652, 0.561, 0.589], "by_temperature_w_per_m_k": {"100 K": 0.361, "150 K": 0.461, "200 K": 0.524, "250 K": 0.568, "300 K": 0.601, "400 K": 0.647, "500 K": 0.677, "600 K": 0.698}}, "dielectric_response": {"method": "Perturbation theory in r²SCAN+rVV10 by our DFT code, on a shifted 2×2×2 mesh, with the ions' part from the harmonic modes at Γ. One soft mode can dominate that part in a cell.", "known_error": "These weren't themselves checked against measurements. In 356 oxide cells both constants were a median 2% above those of a method in VASP, whose static constant erred by about 25% against measured oxides. That one was 1.6 to 1.8 times too high for five of nine films with much La or Zr, and only 0.4 to 0.6 of the four highest measured constants, those of Nb₂O₅, SrTa₂O₆, LaLuO₃ and a bismuth borate.", "electronic_dielectric_constant": 2.9, "static_dielectric_constant": 7.29, "mean_born_charges_e": {"B": 2.36, "Ge": 3.44, "O": -1.84, "Si": 3.51, "Zr": 4.64}}, "run_times": ["r²SCAN+rVV10 relaxation, perturbation theory with a field and Allen–Feldman sums in our DFT code (102 atoms): 535 s on 16 vCPUs (AMD EPYC)."]}